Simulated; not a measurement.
{"formula": "Y3ScAl8", "space_group": "R3m", "property": "relaxed structure and formation energy", "method": {"name": "r²SCAN", "program": "dft", "known_error": "On alloys and other crystals with few anions or none in our tests, it missed measured formation enthalpies by 0.05 eV per atom and volumes by 1.5% on average. Its competing phases and elements may have used any of our builds. Put on one zero, their energies agreed within 0.13 meV per atom in nine of ten, but about one magnetic run in fifty ended in another state."}, "notes": ["A learned potential took the relaxation's first steps, and DFT finished it. No distortion of lower symmetry was looked for, except any that an order of spins or orbitals brings, so the crystal may be unstable against one.", "The hull is built from a list of measured and predicted phases of these elements, in the same method. Most of those were relaxed by a learned potential and then loosely by DFT, which in a few left the potential's cell as it was.", "In our tests the cohesive energies of 22 transition metals missed by 0.4 eV per atom on average, and a compound carries its elements' errors in proportion.", "The states at the Fermi level are averaged over about 0.1 eV.", "A label such as Y1 counts that element's sites, in the structure's order.", "The formation energy is relative to hcp Y (ferromagnetic in r²SCAN, unlike the real metal; the moments lower that metal by about 40 meV per Y atom), hcp Sc (ferromagnetic in r²SCAN, unlike the real metal; the moments lower that metal by about 40 meV per Sc atom) and fcc Al.", "Our list of phases has no other structure of this formula, so none was compared."], "values": {"formation_energy_eV_per_atom": -0.562, "energy_above_hull_meV_per_atom": 7, "cohesive_energy_eV_per_atom": 4.32, "band_gap_eV": 0.0, "states_at_fermi_level_per_eV_per_atom": 0.57, "unenhanced_sommerfeld_coefficient_mJ_per_K2_per_mol_of_atoms": 1.34, "density_g_per_cm3": 3.71, "volume_Å3_per_atom": 19.66, "magnetic_order": "none", "dimensions_of_bonding": 3, "is_polar": true, "nearest_neighbours_Å": {"Al–Al": 2.73, "Y–Al": 3.19, "Sc–Al": 3.21}, "neighbours": {"Y1": "12 Al (3 at 3.19 and 9 at 3.22 Å), 3 Sc at 3.37 Å and 1 Y at 3.39 Å", "Y2": "12 Al (3 at 3.23, 6 at 3.24 and 3 at 3.25 Å) and 4 Y (3 at 3.38 and 1 at 3.39 Å)", "Y3": "12 Al (9 at 3.23 and 3 at 3.28 Å), 1 Sc at 3.34 Å and 3 Y at 3.38 Å", "Sc": "12 Al (9 at 3.21 and 3 at 3.23 Å) and 4 Y (1 at 3.34 and 3 at 3.37 Å)", "Al1": "6 Al (3 at 2.73 and 3 at 2.74 Å), 3 Y at 3.22 Å and 3 Sc at 3.23 Å [icosahedron]", "Al2": "6 Al (3 at 2.77 and 3 at 2.78 Å) and 6 Y at 3.23 Å [icosahedron]", "Al3": "6 Al (3 at 2.74, 2 at 2.76 and 1 at 2.78 Å), 1 Sc at 3.21 Å and 5 Y (2 at 3.22, 2 at 3.24 and 1 at 3.28 Å) [icosahedron]", "Al4": "6 Al (1 at 2.73, 4 at 2.75 and 1 at 2.77 Å), 4 Y (1 at 3.19, 2 at 3.23 and 1 at 3.25 Å) and 2 Sc at 3.21 Å [icosahedron]"}, "lowest_mixture_of_other_formulas": [{"formula": "YAl2", "space_group": "Fd-3m", "share_of_atoms": 0.75, "formation_energy_eV_per_atom": -0.581, "structure_is_from": "the Materials Project"}, {"formula": "ScAl2", "space_group": "Fd-3m", "share_of_atoms": 0.25, "formation_energy_eV_per_atom": -0.53, "structure_is_from": "the Materials Project"}], "energy_above_that_mixture_meV_per_atom": 7}, "structure": {"cell": {"a": 5.503, "c": 26.989}, "sites": [["Y", "3a", 0, 0, 0], ["Y", "3a", 0, 0, 0.1257], ["Y", "3a", 0, 0, 0.5018], ["Sc", "3a", 0, 0, 0.6255], ["Al", "3a", 0, 0, 0.3129], ["Al", "3a", 0, 0, 0.8134], ["Al", "9b", 0.1672, 0.8328, 0.3955], ["Al", "9b", 0.1665, 0.8335, 0.8976]], "relaxed_in": "r²SCAN", "before_relaxation": {"source": "a calculated one from the Alexandria database", "space_group": "R3m", "cell": {"a": 5.512, "c": 27.144}, "sites": [["Y", "3a", 0, 0, 0], ["Y", "3a", 0, 0, 0.1256], ["Y", "3a", 0, 0, 0.5021], ["Sc", "3a", 0, 0, 0.6252], ["Al", "3a", 0, 0, 0.3129], ["Al", "3a", 0, 0, 0.8134], ["Al", "9b", 0.1671, 0.8329, 0.3956], ["Al", "9b", 0.1665, 0.8335, 0.8975]]}}, "notes_on_the_results": {"notes": ["The relaxed crystal is itself among the listed phases, one from Alexandria.", "No lower state came from starting with parallel or opposed spins."]}, "run_times": {"relaxation_and_ground_state": ["The learned potential PET-MAD, first guess at the structure, which DFT may not use (12 atoms): 12 s on 4 vCPUs (AMD EPYC).", "r²SCAN single point, 7 runs (12 atoms): from 8 s (200 k-points, light settings) to 21 s (196 k-points, spin-polarised, light settings) on 4 vCPUs (AMD EPYC), summing to 1.7 min.", "r²SCAN single point, 3 runs (24 atoms, spin-polarised, light settings): from 12 s (98 k-points) to 28 s (100 k-points) on 16 vCPUs (AMD EPYC), summing to 66 s.", "r²SCAN relaxation (12 atoms, 196 k-points, 4 steps): 8 s on 16 vCPUs (AMD EPYC).", "r²SCAN single point with band energies (12 atoms, 196 k-points, bands at 98 k-points): 12 s on 16 vCPUs (AMD EPYC).", "Together these used 30 vCPU-minutes."]}}